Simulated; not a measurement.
{"formula": "Mg2AuGe", "space_group": "P4/mmm", "property": "Mössbauer parameters", "of": {"nucleus": "197Au"}, "method": {"name": "r²SCAN", "program": "dft", "known_error": "Those of linear gold(I) were 11 to 38% too small, and those of square-planar gold(III) up to 1.9 mm/s off, most of all where the measured one is near zero."}, "notes": ["Spin–orbit coupling is left out, which can move the gradients at and beside Au. In our tests it moved some heavy elements' by next to nothing, and Bi's in Bi₂Se₃ by over half.", "The line was fitted to shifts from −1.47 to +2.45 mm/s, so one outside that range may be further off."], "values": {"sites": {"Au": {"isomer_shift_mm_per_s": null, "quadrupole_splitting_mm_per_s": 0.9, "Vzz_1e21_V_per_m2": 8.51, "asymmetry": 0, "Vzz_axis": "along c"}}}, "structure": {"cell": {"a": 3.234, "c": 6.989}, "sites": [["Mg", "2g", 0, 0, 0.2369], ["Au", "1c", 0.5, 0.5, 0], ["Ge", "1d", 0.5, 0.5, 0.5]], "relaxed_in": "r²SCAN", "starting_structure": "a calculated one from the Alexandria database"}, "ground_state": {"method": "r²SCAN", "program": "dft", "energy_above_hull_meV_per_atom": 118, "magnetic_order": "none"}, "notes_on_the_results": {"notes": ["The parameters are for atoms at rest. Velocities are for the γ ray of 77.3 keV. The splitting has the sign of eQVzz, for the ground level's tabulated quadrupole moment Q of +547 mb (Stone, IAEA, INDC(NDS)-0833, 2021).", "At Au the isomer shift comes out as +4.81 mm/s.", "By Löwdin's projections in the DFT code, Au's d orbitals hold 9.82 electrons, and dxy + dx²−y² − (dxz + dyz)/2 − dz² is 0.00, with z along the axis of Vzz. These counts move charge from anions to cations, so they compare only between sites with like neighbours, and to about 0.03 electron. A positive imbalance makes Vzz more positive, but uneven p orbitals, which aren't counted, often outweigh it.", "The isomer shift is against a source in Pt, from the density at the nucleus by a straight line that is fitted to the measured shifts of 12 sites. It misses those by nearly a fifth of their range, so the shift isn't given as a value."]}, "run_times": {"this_property": ["r²SCAN single point with electric field gradients (4 atoms, 13,750 k-points): 53 s on 4 vCPUs (Intel Xeon).", "r²SCAN single point with electric field gradients on a coarser k-mesh as a check (4 atoms, 5,184 k-points): 24 s on 4 vCPUs (Intel Xeon).", "r²SCAN single point (4 atoms, 2,800 k-points): 17 s on 4 vCPUs (AMD EPYC).", "Together these used 6.3 vCPU-minutes."]}}